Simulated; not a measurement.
{"formula": "BaSrS2", "space_group": "P4/nmm", "property": "spin–orbit splittings at the band edges", "method": {"name": "r²SCAN with spin–orbit coupling", "program": "dft", "known_error": "In our tests on 11 semiconductors with no atom heavier than tellurium, r²SCAN's split-off energies were typically 5% under the measured ones (in Carrier and Wei, arXiv:cond-mat/0403409), while its gaps are usually too narrow, and its spin splittings have had only one test against measurement (Sakano et al., arXiv:1205.3005)."}, "notes": ["The bands, and so the gap, were made self-consistent with spin–orbit coupling, with no atom moved.", "The crystal has an inversion, which with time reversal keeps every level twofold, so no band's spins are split.", "The remaining notes are on the crystal's structure and ground state.", "The gap in r²SCAN+rVV10 is typically 20 to 30% too narrow, by our tests."], "caution": "Some of these results are doubtful; see the notes after them.", "values": {"r²SCAN_gap_without_the_coupling_eV": 2.62, "r²SCAN_gap_with_the_coupling_eV": 2.58, "valence_top_at": "Γ", "conduction_bottom_at": "Γ", "valence_spin_splitting_meV": 0, "valence_spin_splitting_coefficient_α_eV_Å": 0, "conduction_spin_splitting_meV": 0, "conduction_spin_splitting_coefficient_α_eV_Å": 0}, "structure": {"origin_choice": 2, "cell": {"a": 4.404, "c": 12.399}, "sites": [["Ba", "2c", 0.25, 0.25, 0.1291], ["Sr", "2c", 0.25, 0.25, 0.6209], ["S", "2c", 0.25, 0.25, 0.3815], ["S", "2c", 0.25, 0.25, 0.8672]], "relaxed_in": "r²SCAN+rVV10", "starting_structure": "a calculated one from the Open Quantum Materials Database"}, "ground_state": {"method": "r²SCAN+rVV10", "program": "dft", "energy_above_hull_meV_per_atom": 25, "magnetic_order": "none"}, "notes_on_the_results": {"notes": ["Without the coupling, the valence edge at Γ has three levels within 7.6 meV. With it, the second pair of levels there lies 8.7 meV lower than the first, and the third 77 meV lower. The closest fit to one threefold level has a split-off energy of 72 meV. That doesn't count as a value, since without the coupling another level lies only 102 meV beyond them, and may be among those pairs.", "Without the coupling, the conduction edge isn't a threefold level that lies clear of the other bands, so it gets no split-off energy.", "The remaining notes are on the crystal's structure and ground state.", "Another structure of this formula, one from Alexandria in space group R-3m, lies 12 meV per atom below the crystal."]}, "run_times": {"this_property": ["r²SCAN single point, 2 runs (8 atoms): 5 s (36 k-points) and 11 s (144 k-points) on 4 vCPUs (AMD EPYC).", "r²SCAN single point with band energies, 3 runs (8 atoms, 36 k-points): from 7 s (bands at 5 k-points) to 10 s (bands at 40 k-points) on 4 vCPUs (AMD EPYC), summing to 25 s.", "r²SCAN+SOC single point with band energies (8 atoms, 36 k-points, with a search for the band edges over many further k-points): 12 s on 16 vCPUs (AMD EPYC).", "Together these used 5.9 vCPU-minutes."]}}